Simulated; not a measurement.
{"formula": "Sc7Ru2Se2", "space_group": "Imm2", "property": "relaxed structure and formation energy", "method": {"name": "r²SCAN", "program": "dft", "known_error": "On alloys and other crystals with few anions or none in our tests, it missed measured formation enthalpies by 0.05 eV per atom and volumes by 1.5% on average. Its competing phases and elements may have used any of our builds. Put on one zero, their energies agreed within 0.13 meV per atom in nine of ten, but about one magnetic run in fifty ended in another state."}, "notes": ["A learned potential took the relaxation's first steps, and DFT finished it. No distortion of lower symmetry was looked for, except any that an order of spins or orbitals brings, so the crystal may be unstable against one.", "The hull is built from a list of measured and predicted phases of these elements, in the same method. Most of those were relaxed by a learned potential and then loosely by DFT, which in a few left the potential's cell as it was.", "In our tests the cohesive energies of 22 transition metals missed by 0.4 eV per atom on average, and a compound carries its elements' errors in proportion.", "The states at the Fermi level are averaged over about 0.1 eV.", "A label such as Sc1 counts that element's sites, in the structure's order.", "The formation energy is relative to hcp Sc (ferromagnetic in r²SCAN, unlike the real metal; the moments lower that metal by about 40 meV per Sc atom), hcp Ru and trigonal Se.", "Our list of phases has no other structure of this formula, so none was compared."], "caution": "Some of these results are doubtful; see the notes after them.", "values": {"formation_energy_eV_per_atom": -0.933, "energy_above_hull_meV_per_atom": 14, "cohesive_energy_eV_per_atom": 5.1, "band_gap_eV": 0.0, "states_at_fermi_level_per_eV_per_atom": 0.72, "unenhanced_sommerfeld_coefficient_mJ_per_K2_per_mol_of_atoms": 1.7, "density_g_per_cm3": 5.05, "volume_Å3_per_atom": 20.16, "magnetic_order": "ferromagnetic", "kind_of_order_is_decided_in_this_method": false, "net_moment_μB_per_formula_unit": 0.5, "dimensions_of_bonding": 3, "is_polar": true, "nearest_neighbours_Å": {"Sc–Ru": 2.59, "Sc–Se": 2.76}, "neighbours": {"Sc1": "3 Se (2 at 2.86 and 1 at 2.88 Å), 10 Sc (4 at 3.36, 4 at 3.42 and 2 at 3.68 Å) and 2 Ru at 3.39 Å", "Sc2": "2 Ru at 2.68 Å, 3 Se (1 at 2.76 and 2 at 2.89 Å) and 9 Sc at 3.14 to 3.68 Å", "Sc3": "3 Ru (2 at 2.59 and 1 at 2.84 Å), 1 Se at 2.80 Å and 10 Sc at 3.14 to 3.68 Å", "Sc4": "3 Ru (2 at 2.75 and 1 at 3.23 Å), 2 Se at 2.84 Å and 10 Sc at 3.24 to 3.68 Å", "Ru": "9 Sc (7 at 2.59 to 2.84 and 2 at 3.23 to 3.39 Å)", "Se1": "7 Sc (2 at 2.76, 4 at 2.84 and 1 at 2.88 Å)", "Se2": "8 Sc (2 at 2.80, 2 at 2.86 and 4 at 2.89 Å)"}, "shortest_distances_of_other_pairs_Å": {"Ru–Ru": 3.68}, "lowest_mixture_of_other_formulas": [{"formula": "Sc11Ru4", "space_group": "Fm-3m", "share_of_atoms": 0.455, "formation_energy_eV_per_atom": -0.411, "structure_is_from": "the Materials Project"}, {"formula": "ScSe", "space_group": "P6_3/mmc", "share_of_atoms": 0.364, "formation_energy_eV_per_atom": -1.836, "structure_is_by_analogy": true}, {"formula": "Sc2Ru", "space_group": "I4/mmm", "share_of_atoms": 0.182, "formation_energy_eV_per_atom": -0.506, "structure_is_from": "OQMD"}], "energy_above_that_mixture_meV_per_atom": 14}, "structure": {"cell": {"a": 3.678, "b": 14.144, "c": 8.525}, "sites": [["Sc", "2a", 0, 0, 0], ["Sc", "4d", 0, 0.1257, 0.4147], ["Sc", "4d", 0, 0.3173, 0.6313], ["Sc", "4d", 0, 0.3584, 0.2571], ["Ru", "4d", 0, 0.2367, 0.937], ["Se", "2a", 0, 0, 0.6622], ["Se", "2b", 0, 0.5, 0.7566]], "relaxed_in": "r²SCAN", "before_relaxation": {"source": "a guess, made by putting other elements into another crystal's structure, and relaxing or resizing it with learned potentials", "space_group": "Imm2", "cell": {"a": 3.615, "b": 14.159, "c": 8.721}, "sites": [["Sc", "2a", 0, 0, 0], ["Sc", "4d", 0, 0.126, 0.42], ["Sc", "4d", 0, 0.3153, 0.633], ["Sc", "4d", 0, 0.3618, 0.2635], ["Ru", "4d", 0, 0.2364, 0.9349], ["Se", "2a", 0, 0, 0.663], ["Se", "2b", 0, 0.5, 0.7515]]}}, "notes_on_the_results": {"notes": ["Through its 1 to 3 Se, each Sc shares a face with 0 to 1 Sc, edges with 0 to 2 Sc, and corners with 7 to 16 Sc (Sc–Se–Sc 67 to 147°). That count leaves out Ru.", "The ScSe in the mixture lies 33 meV per atom below a measured form, which is in space group Fm-3m (COD 1537916).", "The relaxed crystal is itself among the listed phases, one built by analogy with a form of Lu₇Ru₂Se₂.", "The magnetic order is undecided, since no order with opposed spins was tried. DFT often gives a metal weak moments that the real one lacks, so this one's may not be real."]}, "run_times": {"relaxation_and_ground_state": ["The learned potential PET-MAD, first guess at the structure, which DFT may not use (11 atoms): 16 s on 4 vCPUs (AMD EPYC).", "r²SCAN single point, 5 runs (11 atoms): from 19 s (160 k-points, light settings) to 43 s (432 k-points) on 4 vCPUs (AMD EPYC), summing to 2.6 min.", "r²SCAN single point (11 atoms, 432 k-points, spin-polarised): 43 s on 16 vCPUs (AMD EPYC).", "r²SCAN relaxation, 2 runs (11 atoms, 216 k-points): 18 s (4 steps) and 92 s (spin-polarised, 7 steps) on 16 vCPUs (AMD EPYC).", "r²SCAN single point with band energies (11 atoms, 432 k-points, bands at 205 k-points, spin-polarised): 65 s on 16 vCPUs (AMD EPYC).", "Together these used 70 vCPU-minutes."]}}